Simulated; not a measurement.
{"formula": "TiFe2", "space_group": "Fd-3m", "property": "magnetic moments under pressure", "method": {"name": "r²SCAN, from cells of slightly less and more volume with the shape and atoms relaxed, at 0 K", "program": "dft", "known_error": "In our tests of r²SCAN on three strongly magnetic metals, the net moment's fall with pressure was within 12% of the measured one in two of them, but three times too small in YFe₂, and in 29 crystals whose d ln m/d ln V was 1 or more, another meta-GGA found no magnetic order in half, and typically differed by a factor of two in the rest."}, "notes": ["The remaining notes are on the crystal's structure and ground state.", "r²SCAN can give a metal moments that are too large, or that the real one lacks, and can choose the wrong order."], "values": {"log_moment_slope_with_log_volume": 1.19, "hydrostatic_bulk_modulus_GPa": 145}, "measured": ["Measured on TiFe2 (P63/mmc): bulk modulus 193 GPa (powder, energy-dispersive XRD in diamond anvil cell)."], "structure": {"origin_choice": 2, "cell": {"a": 6.828}, "sites": [["Ti", "8a", 0.125, 0.125, 0.125], ["Fe", "16d", 0.5, 0.5, 0.5]], "relaxed_in": "r²SCAN", "starting_structure": "a calculated one from the Alexandria database"}, "ground_state": {"method": "r²SCAN", "program": "dft", "energy_above_hull_meV_per_atom": 0, "magnetic_order": "ferrimagnetic"}, "notes_on_the_results": {"notes": ["With 2% less and more volume (steps of 0.02 in ln V), and the shape and atoms relaxed, in the same magnetic order, the pressure changes by +3.03 and −2.78 GPa, which is a bulk modulus of 145 GPa.", "The integral of the spin density's size, which is 2.21 μB per atom, changes by −2.43% when squeezed and by +2.34% when stretched, so d ln m/d ln V is 1.19. The net moment changes by −0.049 and +0.046 μB per formula unit."]}, "run_times": {"this_property": ["r²SCAN relaxation in a fixed cell, 3 runs (6 atoms, 10×10×10 k-mesh, spin-polarised, 1 step): 5 to 8 s each on 16 vCPUs, summing to 20 s."]}}